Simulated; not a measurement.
{"formula": "CsPaSe2Cl", "space_group": "P2_1/m", "property": "Bader charges", "method": {"name": "r²SCAN+rVV10, with Bader's analysis of the density", "program": "our DFT code", "known_error": "In our tests on over 100 crystals, our DFT code's and VASP's mean charges of an element differed by 0.01 e in the median, and by about 0.3 e at most, in perchlorates, where our DFT code's match a calculation with all the electrons."}, "notes": ["A Bader charge is not an oxidation state: in a salt it's usually smaller, and in an alloy it also counts how the atoms share the space.", "Our own script averages the atoms' charges, and gives any maximum of the density on a bond between two like atoms of a non-metal or metalloid to those atoms.", "The values leave out spin–orbit coupling.", "The remaining notes are on the crystal's structure and ground state.", "Few compounds of Pa have been made, so a missing competing phase is likelier than usual.", "A partly filled 5f shell has several states in r²SCAN, and a calculation can end in one that is up to 0.1 eV per atom above the lowest, with another gap and another ranking of the magnetic orders.", "r²SCAN puts the filled 5f levels of protactinium too high and the empty ones too low, so the real gap may be much wider than r²SCAN's.", "With spin–orbit coupling a gap in r²SCAN+rVV10 is usually too narrow, so it needn't be nearer the real one than the gap without.", "r²SCAN+rVV10 can choose the wrong magnetic order, or give one to a crystal that really has none."], "caution": "The crystal's structure or ground state is in some doubt; see the notes after the results.", "values": {"mean_charges_e": {"Cs": 0.83, "Pa": 2.17, "Se": -1.14, "Cl": -0.73}, "mean_basin_volumes_Å3": {"Cs": 38.0, "Pa": 21.4, "Se": 38.3, "Cl": 36.6}}, "structure": {"cell": {"a": 9.139, "b": 4.256, "c": 9.489, "beta": 102.68}, "sites": [["Cs", "2e", 0.1799, 0.25, 0.2899], ["Pa", "2e", 0.6794, 0.25, 0.1424], ["Se", "2e", 0.1338, 0.25, 0.8967], ["Se", "2e", 0.5342, 0.25, 0.8349], ["Cl", "2e", 0.7939, 0.25, 0.4251]], "relaxed_in": "r²SCAN+rVV10", "starting_structure": "a calculated one from the Alexandria database"}, "ground_state": {"method": "r²SCAN+rVV10", "program": "our DFT code", "energy_above_hull_meV_per_atom": 45, "magnetic_order": "antiferromagnetic", "kind_of_order_is_decided_in_this_method": false}, "notes_on_the_results": {"notes": ["The basins leave out 4% of the cell, where the density is under 0.001 electrons per bohr³.", "The remaining notes are on the crystal's structure and ground state.", "The crystal's relaxation moved far from the starting structure.", "The ground state's moments on protactinium are the spins alone, without the orbital moments that spin–orbit coupling brings. The real moments on protactinium, and their order, may be quite different, or they may vanish.", "The magnetic order is undecided, since the lowest states are too close to rank with confidence.", "The gap depends on the order: in r²SCAN+rVV10 and on the same k-points, another state, with a net moment of 1.0 μB per formula unit, has a gap that is 0.11 eV narrower."]}, "run_times": {"this_property": ["Our DFT code, r²SCAN+rVV10 single point with Bader charges (20 atoms, 60 k-points, spin-polarised): 99 s on 16 vCPUs (AMD EPYC)."]}}